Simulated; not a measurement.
{"formula": "MgCoSi2O6", "space_group": "C2/c", "property": "magnetic ground state among collinear orders", "method": {"name": "r²SCAN+U (U = 2.3 eV on Co)", "program": "dft", "known_error": "On oxides and halides with a U in our tests, it told rightly whether a magnet has a net moment or is an antiferromagnet in 158 of 184, missed measured ordered moments by 0.3 μB on average, and gave an order to 10 of 11 that really have none. Its competing phases and elements may have used any of our builds. Put on one zero, their energies agreed within 0.13 meV per atom in nine of ten, but about one magnetic run in fifty ended in another state."}, "notes": ["The moments are spins alone, and a site's is that within a sphere whose radius is about 0.4 of its atom's shortest bond.", "A label such as O1 counts that element's sites, in the structure's order.", "In our tests on oxides, the gap in r²SCAN with a U missed measured ones by 0.5 eV on average, and was about as often too wide as too narrow."], "caution": "Some of these results are doubtful; see the notes after them.", "values": {"magnetic_order": "antiferromagnetic", "kind_of_order_is_decided_in_this_method": true, "net_moment_μB_per_formula_unit": 0.0, "site_moments_μB": {"Co": [2.62, -2.62], "O1": [0.05, -0.05]}, "list_of_orders": [{"order": "the ground state's order (spins opposed in none of the Co–Co pairs at 3.02 Å, all at 5.57 Å and all at 6.48 Å)", "energy_meV_per_magnetic_atom": -1.9}, {"order": "spins opposed in none of the Co–Co pairs at 3.02 Å, half at 5.57 Å and half at 6.48 Å", "energy_meV_per_magnetic_atom": -1.0}, {"order": "parallel spins", "energy_meV_per_magnetic_atom": 0}, {"order": "spins opposed in half of the Co–Co pairs at 3.02 Å, all at 5.57 Å and half at 6.48 Å", "energy_meV_per_magnetic_atom": 1.6}, {"order": "spins opposed in all of the Co–Co pairs at 3.02 Å, all at 5.57 Å and none at 6.48 Å", "energy_meV_per_magnetic_atom": 5.1}]}, "structure": {"cell": {"a": 9.428, "b": 8.888, "c": 4.994, "beta": 102.04}, "sites": [["Mg", "4e", 0, 0.2693, 0.25], ["Co", "4e", 0, 0.9043, 0.25], ["Si", "8f", 0.2005, 0.4102, 0.7859], ["O", "8f", 0.1238, 0.0942, 0.1455], ["O", "8f", 0.1199, 0.2685, 0.6301], ["O", "8f", 0.1475, 0.4416, 1.0809]], "relaxed_in": "r²SCAN+U (U = 2.3 eV on Co)", "starting_structure": "a calculated one from the Materials Project"}, "ground_state": {"method": "r²SCAN+U", "program": "dft", "energy_above_hull_meV_per_atom": 20}, "notes_on_the_results": {"notes": ["By their coarse meshes of k-points, the list's energies can be several meV off.", "The crystal's relaxation moved far from the starting structure.", "The crystal lies 20 meV per atom above another structure of this formula, one from the Materials Project in space group Pbca.", "Spins are parallel out to 4.99 Å, and opposed in all of the Co–Co pairs at 5.57 Å and in all at 6.39 Å. The spins form alternating (100) layers, 4.6 Å apart.", "This is the lowest state found from 16 collinear starts. The list's distances and energies, per Co, are from rougher runs with fewer k-points, on the structure relaxed from parallel spins. With the full k-points, and relaxed only where that promised a gain, this state lies 1.9 meV per Co below parallel spins. Relaxing this order promised next to no gain, so its structure is the one to which the parallel start relaxed. The list leaves out further states, from +2.3 up.", "The electrons with a U may settle in several states, and this is the lowest that a search found in this cell. A run that starts from free atoms' orbitals, with high parallel spins, ends instead in another insulating state. Before DFT's relaxation, which may have begun from a structure that a learned potential had relaxed, that lies 2 meV per atom above the lowest state that a search of the orbitals finds."]}}